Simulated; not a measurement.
{"title": "The residual resistivity of RuAl (CsCl type) with Mo on sites of Al, 6.1 for each 100 of all its sites, which is 12% of its Al sites", "composition, at.%": {"Ru": 50.0, "Al": 43.9, "Mo": 6.1}, "the perfect crystal": "RuAl (CsCl type), Pm-3m (221)", "series": ["The residual resistivity of RuAl (CsCl type) with Mo on sites of Al", "The residual resistivity of RuAl (CsCl type) with defects, about 6 for each 100 of all the crystal's sites", "The residual resistivity of aluminides with Mo on sites of Al, about 6 for each 100 of all the crystal's sites"], "method": "The Kubo–Greenwood formula, summed by our own script on the levels and velocities of plane-wave PAW DFT in VASP 6.6.1, in r²SCAN, PBEsol and LDA, all on structures that PBEsol relaxed at 400 eV on 2×2×2 k-points. Each method has one self-consistent run on each cell, on 8 other inequivalent k-points, at 400 eV, with a Gaussian smearing of 0.1 eV and the PBE PAW datasets Al, Mo and Ru. The runs have no spin, and no moments were tried. A periodic cell conducts perfectly by itself, so each one's conductivity, as a mean over directions, was summed with an added scattering rate η of 0.1 to 0.5 eV (a Lorentzian's half width), and fitted to 1/(ρ + aη) + cη. The result is the cells' mean ρ, and the extrapolation is our own. The atoms are at rest, so it leaves out phonons, as well as grain boundaries, surfaces, spin–orbit coupling and localisation beyond the cell.", "structures found by": "Three supercells of different shapes each had 106 Ru and 106 Al sites. In each, 13 random Al atoms were replaced by Mo. Each cell was shaken and relaxed on the learned potential PET-MAD, and PBEsol then relaxed its atoms and its cell. The disorder is frozen in, and wasn't annealed. We didn't calculate whether the crystal would hold so much, or would hold it in this form, so a real film may instead have other defects, clusters or a second phase.", "our tests": "We compared about 680 of our results with about 3 defects for each 100 sites, in PBEsol, with the dilute limit by another method and program, which they needn't match exactly. In hosts with ample carriers, about 530 defects with no spin gave a median of 0.99 times that limit, with four fifths between 0.78 and 1.22 times, and all between 0.3 and 2.5. Another 70 weak scatterers, whose limit is under 5 µΩ·cm, gave 0.8 to 2.3 times, and 34 that were run with spin 0.2 to 1.9. In semimetals and other hosts with few carriers, 46 gave 0.1 to 3.3 times. That leaves out the cases that we call unresolved and ten whose guests lay in another place, and no larger amount was compared. The functionals share these errors, so their spread is no bound on them.", "lab check": "This method narrowly passed its lab check on crystals. r²SCAN (or PBEsol, for three with moments) was off by a factor of 1.32 on average, where our limit for passing is 1.35, against the measured residual resistivities of 21 crystals with 2 to 26% of vacancies or solutes. It gave 0.6 to 1.3 times the measured value, but 3.5 times for one nitride whose perfect crystal is unstable. It put in the right order all ten pairs that differ only in amount, and whose measured values differ by over 20%. None had interstitials or exchanged atoms, and none was of NiAl, TiN, Ru, Mo, Rh or Ir.", "results": {"r²SCAN": {"the residual resistivity, in µΩ·cm": 35.5, "the same from each cell alone, µΩ·cm": [33.5, 36.9, 36.1], "the same from η of 0.2 to 0.6 eV, µΩ·cm": 37.4, "the same for the perfect crystal, which should give zero, µΩ·cm": 0.2, "states at the Fermi level, per eV and atom": 0.62, "the perfect crystal's states there": 0.78}, "PBEsol": {"the residual resistivity, in µΩ·cm": 36.1, "the same from each cell alone, µΩ·cm": [35.0, 38.1, 35.1], "the same from η of 0.2 to 0.6 eV, µΩ·cm": 38.0, "the same for the perfect crystal, which should give zero, µΩ·cm": 0.2, "states at the Fermi level, per eV and atom": 0.66, "the perfect crystal's states there": 0.81}, "LDA": {"the residual resistivity, in µΩ·cm": 36.2, "the same from each cell alone, µΩ·cm": [35.1, 38.2, 35.2], "the same from η of 0.2 to 0.6 eV, µΩ·cm": 38.1, "the same for the perfect crystal, which should give zero, µΩ·cm": 0.2, "states at the Fermi level, per eV and atom": 0.66, "the perfect crystal's states there": 0.81}}, "the methods' range, as % of their mean": 2, "the resistivity over the number of defects for each 100 of all the sites, µΩ·cm": {"r²SCAN": 5.8, "PBEsol": 5.9, "LDA": 5.9}, "the relaxed cells, in PBEsol": {"density, g/cm³": 8.48, "the perfect crystal's density, g/cm³": 8.06, "swelling over the perfect crystal with as many sites, % by volume (unsure by 0.5 points or more)": 1.3, "the largest principal strain of any cell against the perfect crystal, at equal volumes, % (unsure by up to 2 points)": 0.1, "rms move of the atoms from their sites, Å": 0.03, "shortest and typical distance from an atom of the first element to the nearest of the second, Å": {"Mo–Mo": [3.06, 3.85], "Mo–Al": [2.9, 2.96], "Mo–Ru": [2.49, 2.53], "Al–Al": [2.91, 2.96], "Al–Ru": [2.54, 2.57], "Ru–Ru": [2.94, 2.97]}}, "the first cell": {"vectors, Å": [[0.0, -11.955, 5.977], [2.992, -5.979, -11.956], [14.952, 2.988, 2.988]], "atoms, Å": [["Al", 4.46, -10.44, -7.46], ["Al", 4.48, -16.45, -4.47], ["Al", 4.48, -13.44, -4.47], ["Al", 4.49, -13.44, -1.51], ["Al", 4.48, -10.44, -4.46], ["Al", 4.46, -10.44, -1.52], ["Al", 4.48, -10.48, 1.48], ["Al", 4.49, -10.46, 4.5], ["Al", 4.45, -7.5, -7.44], ["Al", 4.47, -7.49, -4.48], ["Al", 4.47, -7.48, -1.52], ["Al", 4.5, -7.46, 4.5], ["Al", 4.45, -4.5, -7.46], ["Al", 4.45, -4.48, -4.48], ["Al", 4.48, -4.5, -1.52], ["Al", 7.49, -10.45, -7.45], ["Al", 4.46, -13.45, 1.49], ["Al", 4.49, -1.48, -1.48], ["Al", 4.5, -1.46, 1.5], ["Al", 7.49, -16.47, -4.46], ["Al", 7.49, -13.45, -1.5], ["Al", 7.48, -10.43, -4.46], ["Al", 7.5, -10.46, -1.51], ["Al", 7.48, -10.46, 1.47], ["Al", 7.49, -10.49, 4.48], ["Al", 7.48, -7.49, -7.46], ["Al", 7.46, -7.5, -4.5], ["Al", 7.49, -7.48, -1.51], ["Al", 7.47, -7.45, 1.49], ["Al", 10.46, -13.44, -4.46], ["Al", 7.5, -4.49, -7.48], ["Al", 7.5, -4.49, -1.51], ["Al", 7.48, -4.49, 1.5], ["Al", 10.49, -10.44, -7.47], ["Al", 7.49, -1.47, -1.5], ["Al", 7.47, -1.49, 1.51], ["Al", 10.51, -7.48, -7.48], ["Al", 10.45, -4.5, -10.44], ["Al", 10.49, -13.45, -1.5], ["Al", 10.47, -10.44, -4.49], ["Al", 10.48, -10.47, 1.47], ["Al", 10.48, -7.47, -4.5], ["Al", 10.48, -7.46, -1.47], ["Al", 10.47, -7.45, 1.49], ["Al", 10.48, -7.45, 4.48], ["Al", 13.48, -13.45, -4.49], ["Al", 10.51, -4.5, -7.48], ["Al", 10.49, -4.5, -4.49], ["Al", 10.47, -4.51, -1.49], ["Al", 10.48, -4.49, 1.48], ["Al", 10.48, -4.47, 4.48], ["Al", 10.48, -1.51, -4.51], ["Al", 10.46, -1.51, 1.51], ["Al", 13.46, -7.48, -7.48], ["Al", 10.47, 1.47, 1.52], ["Al", 13.44, -13.47, -1.5], ["Al", 13.48, -10.43, -4.49], ["Al", 13.47, -10.46, -1.49], ["Al", 13.45, -10.46, 1.48], ["Al", 13.47, -10.47, 4.48], ["Al", 13.49, -7.46, -4.5], ["Al", 13.47, -7.46, -1.49], ["Al", 13.48, -7.44, 1.49], ["Al", 13.43, -7.46, 4.47], ["Al", 13.44, -7.44, 7.48], ["Al", 13.45, -4.5, -7.48], ["Al", 13.46, -4.52, -4.49], ["Al", 13.46, -4.5, -1.5], ["Al", 13.47, -4.48, 1.5], ["Al", 13.44, -4.48, 4.47], ["Al", 16.42, -10.44, -4.47], ["Al", 13.48, -1.52, -4.48], ["Al", 13.49, -1.5, -1.51], ["Al", 13.47, -1.52, 1.5], ["Al", 13.44, -1.5, 4.45], ["Al", 13.45, 1.48, 1.52], ["Al", 16.44, -4.5, -7.49], ["Al", 16.44, -10.45, -1.48], ["Al", 16.45, -10.46, 1.49], ["Al", 1.5, -13.48, 1.5], ["Al", 16.42, -7.48, -4.47], ["Al", 16.43, -7.46, -1.47], ["Al", 1.48, -10.48, -1.52], ["Al", 1.48, -10.47, 4.48], ["Al", 16.44, -4.5, -4.47], ["Al", 16.45, -4.48, -1.49], ["Al", 1.48, -7.46, -1.51], ["Al", 1.49, -7.46, 1.5], ["Al", 16.43, -1.48, -4.44], ["Al", 1.49, -4.47, -4.48], ["Al", 1.48, -4.48, -1.53], ["Al", 1.48, -4.48, 1.49], ["Al", 1.49, -1.49, -1.53], ["Mo", 4.5, -7.51, 1.45], ["Mo", 4.51, -4.4, 1.45], ["Mo", 7.45, -13.48, -4.46], ["Mo", 7.52, -7.45, 4.51], ["Mo", 7.46, -4.59, -4.52], ["Mo", 7.42, -13.42, 1.48], ["Mo", 10.54, -10.41, -1.51], ["Mo", 10.52, -10.4, 4.5], ["Mo", 10.51, -1.56, -1.46], ["Mo", 16.39, -13.45, -1.46], ["Mo", 1.46, -10.52, 1.47], ["Mo", 4.44, -13.41, -7.46], ["Mo", 4.47, -7.47, -10.46], ["Ru", 17.94, -8.96, -5.97], ["Ru", 17.93, -14.94, -3.0], ["Ru", 3.0, -14.95, -5.98], ["Ru", 2.99, -14.96, -3.0], ["Ru", 2.99, -11.95, -5.97], ["Ru", 2.99, -11.97, -2.99], ["Ru", 2.99, -11.95, -0.01], ["Ru", 3.0, -11.94, 2.99], ["Ru", 2.98, -8.97, -8.97], ["Ru", 2.97, -8.99, -5.97], ["Ru", 2.98, -8.96, -2.98], ["Ru", 2.97, -8.96, 0.0], ["Ru", 2.99, -8.96, 3.0], ["Ru", 2.97, -5.99, -8.96], ["Ru", 2.99, -5.98, -5.98], ["Ru", 2.99, -5.98, -2.98], ["Ru", 2.99, -5.97, 0.01], ["Ru", 3.0, -5.97, 3.0], ["Ru", 3.0, -2.97, -5.99], ["Ru", 3.01, -2.98, -2.97], ["Ru", 2.99, -2.99, -0.01], ["Ru", 2.97, 0.0, 0.0], ["Ru", 5.98, -14.95, -5.98], ["Ru", 5.97, -14.97, -2.98], ["Ru", 5.99, -11.94, -5.98], ["Ru", 5.99, -11.95, -2.99], ["Ru", 5.97, -11.94, -0.02], ["Ru", 5.98, -11.94, 2.98], ["Ru", 5.98, -8.98, -8.97], ["Ru", 5.98, -8.98, -5.99], ["Ru", 5.98, -8.96, -2.98], ["Ru", 5.98, -8.97, -0.01], ["Ru", 5.98, -8.97, 3.0], ["Ru", 5.99, -8.97, 5.98], ["Ru", 5.96, -5.99, -8.94], ["Ru", 5.97, -5.98, -5.99], ["Ru", 5.98, -5.98, -2.98], ["Ru", 5.97, -5.98, -0.01], ["Ru", 5.97, -5.97, 2.99], ["Ru", 5.99, -2.99, -5.98], ["Ru", 6.0, -2.99, -2.99], ["Ru", 5.99, -3.0, -0.02], ["Ru", 5.97, -3.0, 2.99], ["Ru", 5.99, 0.01, -0.01], ["Ru", 8.98, -14.94, -2.98], ["Ru", 8.97, -11.95, -5.97], ["Ru", 8.98, -11.95, -2.99], ["Ru", 8.98, -11.96, -0.01], ["Ru", 8.99, -11.96, 2.98], ["Ru", 8.98, -8.97, -5.98], ["Ru", 8.99, -8.95, -2.99], ["Ru", 8.97, -8.97, 0.01], ["Ru", 8.97, -8.98, 2.98], ["Ru", 8.96, -8.97, 5.98], ["Ru", 8.97, -5.99, -8.94], ["Ru", 8.98, -5.98, -5.99], ["Ru", 8.98, -5.98, -3.0], ["Ru", 8.95, -5.98, 0.0], ["Ru", 8.97, -5.98, 2.99], ["Ru", 8.97, -3.0, -5.97], ["Ru", 8.97, -2.99, -3.01], ["Ru", 8.96, -2.98, -0.02], ["Ru", 8.97, -3.01, 2.97], ["Ru", 8.99, 0.01, -0.02], ["Ru", 11.97, -14.94, -3.02], ["Ru", 11.97, -11.96, -5.96], ["Ru", 11.98, -11.95, -3.0], ["Ru", 11.98, -11.96, 0.0], ["Ru", 11.96, -11.96, 2.98], ["Ru", 11.98, -8.98, -5.97], ["Ru", 11.98, -8.95, -2.99], ["Ru", 11.97, -8.96, 0.01], ["Ru", 11.97, -8.97, 2.97], ["Ru", 11.97, -8.99, 5.99], ["Ru", 11.97, -5.99, -8.99], ["Ru", 11.97, -5.99, -5.98], ["Ru", 11.96, -5.99, -2.99], ["Ru", 11.97, -5.97, 0.0], ["Ru", 11.96, -5.98, 2.98], ["Ru", 11.97, -5.98, 5.99], ["Ru", 11.97, -2.99, -5.97], ["Ru", 11.96, -2.99, -2.99], ["Ru", 11.97, -2.99, 0.0], ["Ru", 11.96, -2.99, 2.97], ["Ru", 11.96, -0.01, -0.01], ["Ru", 11.97, -0.01, 2.97], ["Ru", 14.96, -14.95, -3.0], ["Ru", 14.95, -11.95, -2.98], ["Ru", 14.94, -11.96, 0.0], ["Ru", 14.94, -11.94, 2.98], ["Ru", 14.97, -8.96, -5.99], ["Ru", 14.95, -8.96, -2.97], ["Ru", 14.94, -8.98, 0.01], ["Ru", 14.93, -8.97, 2.99], ["Ru", 14.92, -8.96, 5.99], ["Ru", 14.97, -5.97, -5.99], ["Ru", 14.95, -5.98, -2.98], ["Ru", 14.95, -5.97, 0.01], ["Ru", 14.97, -5.98, 3.0], ["Ru", 14.95, -5.97, 5.99], ["Ru", 14.96, -3.0, -5.98], ["Ru", 14.95, -3.0, -3.0], ["Ru", 14.94, -2.99, -0.01], ["Ru", 14.97, -2.99, 2.99], ["Ru", 14.93, 0.01, 0.01], ["Ru", 14.97, 0.01, 2.98]]}, "run_times": ["relaxations with the learned potential PET-MAD, and not DFT, 4 runs (212 atoms): 30 to 37 s each on 4 vCPUs (AMD EPYC).", "PBEsol relaxation, in VASP, 4 runs (212 atoms): 563 to 1,579 s each on 32 vCPUs (AMD EPYC, Intel Xeon).", "r²SCAN single point with optical matrix elements, in VASP, 6 runs (212 atoms): 1,900 to 4,850 s each on 32 vCPUs (AMD EPYC, Intel Xeon).", "PBEsol single point with optical matrix elements, in VASP, 6 runs (212 atoms): 965 to 4,305 s each on 32 vCPUs (AMD EPYC, Intel Xeon).", "LDA single point with optical matrix elements, in VASP, 6 runs (212 atoms): 1,950 to 2,611 s each on 32 vCPUs (AMD EPYC, Intel Xeon)."]}